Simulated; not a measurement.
{"formula": "RbKPuO4", "space_group": "Cmcm", "property": "magnetic ground state among collinear orders", "method": {"name": "r²SCAN+U (U = 1 eV on Pu)", "program": "dft", "known_error": "Our tests don't give its error for the magnetic order of a compound of Np or Pu, and it can choose the wrong order, or give one to a crystal that really has none."}, "notes": ["The moments are spins alone, and a site's is that within a sphere whose radius is about 0.4 of its atom's shortest bond.", "A label such as O1 counts that element's sites, in the structure's order.", "The values with spin–orbit coupling rest on a further run, with no atom moved and the spins started along c. All the others leave it out. A small change in an actinide's spin doesn't show that the coupling matters little.", "The moments on plutonium are the spins alone, without the orbital moment, which opposes the spin and is usually as large or larger. The real moments on plutonium, and their order, may be quite different, or they may vanish."], "caution": "Some of these results are doubtful; see the notes after them.", "values": {"magnetic_order": "ferromagnetic", "kind_of_order_is_decided_in_this_method": false, "net_moment_μB_per_formula_unit": 2.0, "magnetisation_T": 0.18, "site_moments_μB": {"Pu": 1.86, "O1": -0.12, "O2": -0.12, "O3": -0.06}, "with_spin_orbit": {"sizes_of_spin_moments_μB": {"Pu": 1.68}, "net_spin_moment_μB_per_formula_unit": 1.85}, "without_it_on_the_same_k_points": {"sizes_of_spin_moments_μB": {"Pu": 1.86}, "net_spin_moment_μB_per_formula_unit": 2.0}, "list_of_orders": [{"order": "parallel spins", "energy_meV_per_magnetic_atom": 0}, {"order": "spins opposed in none of the Pu–Pu pairs at 4.35 Å and all at 7.33 Å", "energy_meV_per_magnetic_atom": 0.0}, {"order": "spins opposed in 1/4 of the Pu–Pu pairs at 4.35 Å and 3/4 at 7.33 Å", "energy_meV_per_magnetic_atom": 3.2}, {"order": "spins opposed in half of the Pu–Pu pairs at 4.35 Å and half at 7.33 Å", "energy_meV_per_magnetic_atom": 6.4}, {"order": "spins opposed in all of the Pu–Pu pairs at 4.35 Å and none at 7.33 Å", "energy_meV_per_magnetic_atom": 12.7}]}, "structure": {"cell": {"a": 6.146, "b": 13.388, "c": 6.152}, "sites": [["Rb", "4c", 0, 0.0983, 0.25], ["K", "4c", 0, 0.3926, 0.25], ["Pu", "4c", 0, 0.7484, 0.25], ["O", "4c", 0, 0.6075, 0.25], ["O", "4c", 0, 0.8884, 0.25], ["O", "8d", 0.25, 0.25, 0]], "relaxed_in": "r²SCAN+U (U = 1 eV on Pu)", "starting_structure": "a calculated one from the Alexandria database"}, "ground_state": {"method": "r²SCAN+U", "program": "dft", "energy_above_hull_meV_per_atom": 0}, "notes_on_the_results": {"notes": ["By their coarse meshes of k-points, the list's energies can be several meV off.", "The magnetic order is undecided, since the lowest states are too close to rank with confidence. One of them has opposed spins and no net moment, and the values are for another. The pairs that O bridges at over 140° are Pu–O–Pu at 4.35 Å (180°).", "This is the lowest state found from 12 collinear starts. The list's distances and energies, per Pu, are from rougher runs with fewer k-points, on the structure relaxed from parallel spins. With the full k-points, and relaxed only where that promised a gain, the best other state lies within 0.1 meV per Pu of it. The list leaves out further states, from +6.4 up.", "An order of the f orbitals shifts atoms by up to 0.04 Å, which is averaged out in the structure that is given.", "The electrons with a U may settle in several states, and this is the lowest that a search found in this cell. The orbitals with a U have less symmetry than the starting structure, and the atoms were free to follow. A run that starts from free atoms' orbitals, with high parallel spins, ends instead in a metal. That lies 15 meV per atom above the lowest state that a search of the orbitals finds, with both on a starting guess that a learned potential had relaxed and DFT hadn't."]}}